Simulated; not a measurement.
{"formula": "RhCu2Zn", "space_group": "I-4m2", "property": "optical response and colour of a metal", "method": {"name": "r²SCAN", "program": "dft", "known_error": "In our tests on 21 metals, its reflectance near 633 nm missed the measured one by 4 percentage points in the median, but by 19 to 28 in copper, TiN and AuAl₂, and in an earlier test by 38 in VN."}, "notes": ["The spectrum is that of independent particles, without local fields or spin–orbit coupling. The free electrons' damping isn't calculated, but taken as 0.1 eV. The transitions between bands are smeared by 0.1 eV, and their lifetimes, which would smooth peaks and dips, are left out.", "A reflectance is a flat surface's at normal incidence, and the colour is that of its mirror reflection in daylight. They and ε are means over polarisations. The film is free-standing and has that mean ε, and the sunlight is AM1.5G. The sphere is far smaller than the wavelength, and a value for a range is a mean over photon energy.", "r²SCAN puts the filled d bands of Cu too high, so any transitions from them begin too low, in a true metal by some tenths of an eV.", "The lowest plasmon is taken as the first energy at which ε₁ rises through zero with an ε₂ under 2, or under 5 if that zero is sharp. The strongest peak of energy loss can lie far higher. Over 8 eV ε₁ often grazes zero, so the plasmon can be many eV wide, and another zero could have counted. Its energy hasn't been tested against measurement."], "caution": "The crystal's structure or ground state is in some doubt; see the notes after the results.", "structure": {"cell": {"a": 3.854, "c": 6.742}, "sites": [["Rh", "2a", 0, 0, 0], ["Cu", "2b", 0, 0, 0.5], ["Cu", "2c", 0, 0.5, 0.25], ["Zn", "2d", 0, 0.5, 0.75]], "relaxed_in": "r²SCAN", "starting_structure": "a calculated one from the Alexandria database"}, "values": {"unscreened_plasma_energy_of_free_electrons_eV": 5.82, "least_unscreened_plasma_energy_over_polarisations_eV": 5.39, "polarisation_of_plasmon_and_onset": "along c", "lowest_plasmon_eV": 11.7, "interband_onset_eV": null, "reflectance_percent": {"450 nm": 54, "550 nm": 55, "633 nm": 57, "650 nm": 58}, "permittivity_at_633_nm": {"ε1": -4.1, "ε2": 19}, "interband_ε2": {"0.5 eV": 24, "0.75 eV": 21, "1 eV": 27, "1.25 eV": 23, "1.5 eV": 22, "2 eV": 18, "3 eV": 12, "5 eV": 6.1}, "plasmonic_quality_−ε1/ε2_at_633_nm": 0.22, "colour_CIELAB": {"L*": 79, "a*": 0, "b*": 1, "C*": 1}, "sunlight_absorbed_by_an_opaque_piece_percent": 38, "daylight_through_a_10_nm_film_percent": 24, "width_of_hyperbolic_range_eV": 0.0, "absorption_of_a_small_sphere_in_water_um2_per_um3": {"400 to 700 nm": 17, "700 to 1350 nm": 5.6}, "mean_interband_ε2_from_800_to_2500_nm": 23}, "ground_state": {"method": "r²SCAN", "program": "dft", "energy_above_hull_meV_per_atom": 53, "magnetic_order": "none"}, "notes_on_the_results": {"notes": ["The free electrons' plasma energy is 5.82 eV (5.4 across c and 6.6 along c). The plasmon is given for light polarised along c, where the crystal conducts best. That polarisation's ε₁ first rises through zero at 6.55 eV, but with an ε₂ of 4.6 that is too damped to count as a plasmon. With such a loss a zero counts only if its width is under a fifth of its energy, and this one's width is 3.31 eV. The lowest zero that is sharp, or has little loss, is the plasmon at 11.70 eV.", "Up to 8 eV, the mean ε₂ of the transitions between bands has a local peak of 27 at 1.0 eV. For light polarised along c, the ε₂ of the transitions between bands is already over 1 at 0.3 eV, the lowest energy that is looked at, so no onset is given. A clear window, in which it stays under 1 just above the plasmon, is looked for only where the plasmon lies under 5 eV.", "The absorption of a small sphere of it in water has no strong, clear peak between 0.5 and 5 eV, but rises to 62 μm² per μm³ by 5 eV. The sphere's plasmon needs ε₁ near −3.5 and a small ε₂.", "From 4.87 eV to 5.24 eV, ε₁ is negative for one polarisation and positive for another, and that is the widest of several such stretches. But to count as hyperbolic it has to be larger in size than ε₂ in both, and no such range is 0.05 eV wide. Within that stretch it comes nearest at 4.93 eV, where ε is 0.37 + 5.8i across c and −0.38 + 6.1i along c.", "The remaining notes are on the crystal's structure and ground state.", "Another structure of this formula, one from Alexandria in space group P4/mmm, lies 33 meV per atom below the crystal."]}, "run_times": {"this_property": ["r²SCAN single point with independent-particle optics (4 atoms, 1,152 k-points, 288-point k-mesh for the optics, 57 bands, k·p interpolation between the k-points): 23 s on 4 vCPUs (AMD EPYC)."]}}